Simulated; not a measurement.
{"material": "amorphous Ga₀.₆In₀.₄O₁.₅ on GaN", "family": "amorphous insulators on GaN and silicon carbide", "design": {"channel": "GaN", "host": "Ga", "guest": "In", "share": 0.4, "nitrogen": 0}, "what": "one periodic stack of amorphous Ga₀.₆In₀.₄O₁.₅ and GaN(0001), with two interfaces", "formula": "Ga150In20H18N120O84", "method": "Quenched from the melt with the learned potential PET-MAD, and partly relaxed in r²SCAN with the channel's inner planes held. The barriers use this stack's line-up, HSE06 edges for the channel, and dielectric-dependent PBE0 edges for the vibrating glass. The channel is two mirrored halves, whose backs are capped with hydrogen and face each other across a gap.", "check_against_measurements": {"summary": "Barriers for holes were compared with 18 photoemission values from three groups, mostly of simple oxides on GaN. A change of insulator within one group's values was 0.63 eV off, against 1.03 eV for predicting no change, but among the metal oxides alone it was hardly better than predicting no change. Barriers for electrons failed the same check (1.6 eV off, no better than no change), and oxynitrides, the interface's own dipole and the other properties are unchecked.", "properties": {"barrier for holes": {"bar": "missed, with an error in a change of 0.63 eV, where 0.5 was allowed and predicting no change gives 1.03", "least_change_taken_as_resolved": "0.65 eV"}}, "failed": {"barrier for electrons": "an error in a change of 1.63 eV, against a bar of 0.50 and 1.60 for predicting no change"}}, "known_limit": "Against 12 measured cases on GaN and SiC, ten of this method's conduction edges were within about 0.8 eV, as often high as low. MgO's was about 3 eV too low, and that of an oxide of Al and Ti 1.5 eV too high. So a change in the barrier for electrons between insulators was no better than predicting none.", "caveats": ["By our own rule, a cell is partly crystallised if its cations' strongest Bragg peak is over half a perfect crystal's. Glassy ones have 0.15 to 0.4 of it, and some lie between.", "The hybrid's gaps of these glasses can miss those of real films by about 2 eV either way. Silica's is 9.9 eV against a measured 8.9 (Afanas'ev and Stesmans, 2000), and MgO's barriers on GaN are 2.3 eV for holes and 0.1 for electrons, against a measured 1.2 and 2.8 (Supardan and colleagues, 2019)."], "against_photoemission": "This very pair wasn't compared. In the check's Ga₂O₃ on GaN, the insulator's conduction edge over the channel's valence edge is 0.38 eV below one group's measured value, and the barrier for holes is within 0.1 eV of one group's measured value. This design may miss by another amount.", "quench_ps": 13.8, "partly_crystallised": false, "strongest_bragg_peak_of_the_cations": 0.27, "barriers_ev": {"electrons": -0.823, "holes": 1.298}, "r2scan_gap_at_one_k_point_ev": 1.805, "largest_force_left_ev_angstrom": 0.085, "structure_from_learned_potential": {"lattice_angstrom": [[9.567, 5.524, 0.0], [-9.567, 5.524, 0.0], [0.0, 0.0, 47.574]], "sites_fractional": [["Ga", 0.0017, 0.5011, 0.5901], ["Ga", 0.1701, 0.832, 0.5898], ["Ga", 0.9984, 0.9948, 0.5894], ["Ga", 0.1661, 0.3316, 0.5882], ["Ga", 0.3364, 0.6657, 0.5893], ["Ga", 0.3338, 0.1652, 0.5889], ["Ga", 0.5029, 0.5013, 0.5884], ["Ga", 0.6691, 0.8334, 0.5913], ["Ga", 0.5043, 0.9982, 0.5902], ["Ga", 0.6736, 0.3332, 0.5887], ["Ga", 0.8346, 0.6693, 0.5912], ["Ga", 0.8336, 0.1647, 0.5911], ["N", 0.1688, 0.6644, 0.5759], ["N", 0.3371, 0.0, 0.5767], ["N", 0.1662, 0.1636, 0.5759], ["N", 0.3341, 0.4976, 0.5757], ["N", 0.5034, 0.8314, 0.576], ["N", 0.5035, 0.3319, 0.5765], ["N", 0.6699, 0.6693, 0.5762], ["N", 0.8338, 0.9994, 0.5767], ["N", 0.6682, 0.1649, 0.5759], ["N", 0.8363, 0.5034, 0.5765], ["N", 0.0036, 0.8321, 0.576], ["N", 0.9981, 0.3324, 0.5765], ["Ga", 0.1668, 0.6662, 0.5353], ["Ga", 0.334, 0.9996, 0.5355], ["Ga", 0.1663, 0.1659, 0.5351], ["Ga", 0.3334, 0.5, 0.535], ["Ga", 0.5009, 0.833, 0.5355], ["Ga", 0.5006, 0.3331, 0.5353], ["Ga", 0.6679, 0.668, 0.5355], ["Ga", 0.833, 0.9999, 0.5357], ["Ga", 0.6668, 0.166, 0.5353], ["Ga", 0.8341, 0.5013, 0.5355], ["Ga", 0.0005, 0.833, 0.5354], ["Ga", 0.999, 0.333, 0.5355], ["N", 0.0, 0.5, 0.5217], ["N", 0.1667, 0.8333, 0.5217], ["N", 0.0, 0.0, 0.5217], ["N", 0.1667, 0.3333, 0.5217], ["N", 0.3333, 0.6667, 0.5217], ["N", 0.3333, 0.1667, 0.5217], ["N", 0.5, 0.5, 0.5217], ["N", 0.6667, 0.8333, 0.5217], ["N", 0.5, 0.0, 0.5217], ["N", 0.6667, 0.3333, 0.5217], ["N", 0.8333, 0.6667, 0.5217], ["N", 0.8333, 0.1667, 0.5217], ["Ga", 0.0, 0.5, 0.4806], ["Ga", 0.1667, 0.8333, 0.4806], ["Ga", 0.0, 0.0, 0.4806], ["Ga", 0.1667, 0.3333, 0.4806], ["Ga", 0.3333, 0.6667, 0.4806], ["Ga", 0.3333, 0.1667, 0.4806], ["Ga", 0.5, 0.5, 0.4806], ["Ga", 0.6667, 0.8333, 0.4806], ["Ga", 0.5, 0.0, 0.4806], ["Ga", 0.6667, 0.3333, 0.4806], ["Ga", 0.8333, 0.6667, 0.4806], ["Ga", 0.8333, 0.1667, 0.4806], ["N", 0.1667, 0.6667, 0.4671], ["N", 0.3333, 1.0, 0.4671], ["N", 0.1667, 0.1667, 0.4671], ["N", 0.3333, 0.5, 0.4671], ["N", 0.5, 0.8333, 0.4671], ["N", 0.5, 0.3333, 0.4671], ["N", 0.6667, 0.6667, 0.4671], ["N", 0.8333, 1.0, 0.4671], ["N", 0.6667, 0.1667, 0.4671], ["N", 0.8333, 0.5, 0.4671], ["N", 0.0, 0.8333, 0.4671], ["N", 1.0, 0.3333, 0.4671], ["Ga", 0.1667, 0.6667, 0.426], ["Ga", 0.3333, 1.0, 0.426], ["Ga", 0.1667, 0.1667, 0.426], ["Ga", 0.3333, 0.5, 0.426], ["Ga", 0.5, 0.8333, 0.426], ["Ga", 0.5, 0.3333, 0.426], ["Ga", 0.6667, 0.6667, 0.426], ["Ga", 0.8333, 1.0, 0.426], ["Ga", 0.6667, 0.1667, 0.426], ["Ga", 0.8333, 0.5, 0.426], ["Ga", 0.0, 0.8333, 0.426], ["Ga", 1.0, 0.3333, 0.426], ["N", 0.0, 0.5, 0.4125], ["N", 0.1667, 0.8333, 0.4125], ["N", 0.0, 0.0, 0.4125], ["N", 0.1667, 0.3333, 0.4125], ["N", 0.3333, 0.6667, 0.4125], ["N", 0.3333, 0.1667, 0.4125], ["N", 0.5, 0.5, 0.4125], ["N", 0.6667, 0.8333, 0.4125], ["N", 0.5, 0.0, 0.4125], ["N", 0.6667, 0.3333, 0.4125], ["N", 0.8333, 0.6667, 0.4125], ["N", 0.8333, 0.1667, 0.4125], ["Ga", 0.0, 0.5, 0.3714], ["Ga", 0.1667, 0.8333, 0.3714], ["Ga", 0.0, 0.0, 0.3714], ["Ga", 0.1667, 0.3333, 0.3714], ["Ga", 0.3333, 0.6667, 0.3714], ["Ga", 0.3333, 0.1667, 0.3714], ["Ga", 0.5, 0.5, 0.3714], ["Ga", 0.6667, 0.8333, 0.3714], ["Ga", 0.5, 0.0, 0.3714], ["Ga", 0.6667, 0.3333, 0.3714], ["Ga", 0.8333, 0.6667, 0.3714], ["Ga", 0.8333, 0.1667, 0.3714], ["N", 0.1667, 0.6667, 0.3579], ["N", 0.3333, 1.0, 0.3579], ["N", 0.1667, 0.1667, 0.3579], ["N", 0.3333, 0.5, 0.3579], ["N", 0.5, 0.8333, 0.3579], ["N", 0.5, 0.3333, 0.3579], ["N", 0.6667, 0.6667, 0.3579], ["N", 0.8333, 1.0, 0.3579], ["N", 0.6667, 0.1667, 0.3579], ["N", 0.8333, 0.5, 0.3579], ["N", 0.0, 0.8333, 0.3579], ["N", 1.0, 0.3333, 0.3579], ["H", 0.3333, 1.0, 0.3365], ["H", 0.1667, 0.1667, 0.3365], ["H", 0.3333, 0.5, 0.3365], ["H", 0.5, 0.8333, 0.3365], ["H", 0.6667, 0.6667, 0.3365], ["H", 0.6667, 0.1667, 0.3365], ["H", 0.8333, 0.5, 0.3365], ["H", 0.0, 0.8333, 0.3365], ["H", 1.0, 0.3333, 0.3365], ["Ga", 0.005, 0.5012, 0.9992], ["Ga", 0.1661, 0.8335, 0.0006], ["Ga", 0.0019, 0.9989, 0.0024], ["Ga", 0.171, 0.3316, 0.0006], ["Ga", 0.339, 0.6651, 0.9995], ["Ga", 0.334, 0.1626, 0.0006], ["Ga", 0.5022, 0.4943, 0.9989], ["Ga", 0.6721, 0.8361, 0.0027], ["Ga", 0.496, 0.9962, 0.0003], ["Ga", 0.6688, 0.3323, 0.9989], ["Ga", 0.8366, 0.6652, 0.9997], ["Ga", 0.8396, 0.1679, 0.999], ["N", 0.1721, 0.6674, 0.0125], ["N", 0.3327, 0.997, 0.0147], ["N", 0.1699, 0.1654, 0.0142], ["N", 0.3382, 0.4996, 0.0134], ["N", 0.5009, 0.832, 0.0142], ["N", 0.5028, 0.3299, 0.0137], ["N", 0.6684, 0.664, 0.0126], ["N", 0.8374, 0.0039, 0.0151], ["N", 0.6683, 0.1642, 0.0116], ["N", 0.8354, 0.4976, 0.013], ["N", 0.999, 0.8297, 0.0147], ["N", 0.0038, 0.3347, 0.0133], ["Ga", 0.1676, 0.6667, 0.054], ["Ga", 0.3332, 0.9996, 0.0549], ["Ga", 0.1675, 0.1668, 0.0548], ["Ga", 0.3344, 0.5002, 0.0543], ["Ga", 0.4994, 0.833, 0.0547], ["Ga", 0.5006, 0.333, 0.0543], ["Ga", 0.6669, 0.6656, 0.0541], ["Ga", 0.8341, 0.0013, 0.0552], ["Ga", 0.6671, 0.1665, 0.0536], ["Ga", 0.8336, 0.4995, 0.054], ["Ga", 0.9997, 0.8325, 0.055], ["Ga", 0.0004, 0.3335, 0.0542], ["N", 0.0, 0.5, 0.068], ["N", 0.1667, 0.8333, 0.068], ["N", 0.0, 0.0, 0.068], ["N", 0.1667, 0.3333, 0.068], ["N", 0.3333, 0.6667, 0.068], ["N", 0.3333, 0.1667, 0.068], ["N", 0.5, 0.5, 0.068], ["N", 0.6667, 0.8333, 0.068], ["N", 0.5, 0.0, 0.068], ["N", 0.6667, 0.3333, 0.068], ["N", 0.8333, 0.6667, 0.068], ["N", 0.8333, 0.1667, 0.068], ["Ga", 0.0, 0.5, 0.1092], ["Ga", 0.1667, 0.8333, 0.1092], ["Ga", 0.0, 0.0, 0.1092], ["Ga", 0.1667, 0.3333, 0.1092], ["Ga", 0.3333, 0.6667, 0.1092], ["Ga", 0.3333, 0.1667, 0.1092], ["Ga", 0.5, 0.5, 0.1092], ["Ga", 0.6667, 0.8333, 0.1092], ["Ga", 0.5, 0.0, 0.1092], ["Ga", 0.6667, 0.3333, 0.1092], ["Ga", 0.8333, 0.6667, 0.1092], ["Ga", 0.8333, 0.1667, 0.1092], ["N", 0.1667, 0.6667, 0.1226], ["N", 0.3333, 1.0, 0.1226], ["N", 0.1667, 0.1667, 0.1226], ["N", 0.3333, 0.5, 0.1226], ["N", 0.5, 0.8333, 0.1226], ["N", 0.5, 0.3333, 0.1226], ["N", 0.6667, 0.6667, 0.1226], ["N", 0.8333, 1.0, 0.1226], ["N", 0.6667, 0.1667, 0.1226], ["N", 0.8333, 0.5, 0.1226], ["N", 0.0, 0.8333, 0.1226], ["N", 1.0, 0.3333, 0.1226], ["Ga", 0.1667, 0.6667, 0.1638], ["Ga", 0.3333, 1.0, 0.1638], ["Ga", 0.1667, 0.1667, 0.1638], ["Ga", 0.3333, 0.5, 0.1638], ["Ga", 0.5, 0.8333, 0.1638], ["Ga", 0.5, 0.3333, 0.1638], ["Ga", 0.6667, 0.6667, 0.1638], ["Ga", 0.8333, 1.0, 0.1638], ["Ga", 0.6667, 0.1667, 0.1638], ["Ga", 0.8333, 0.5, 0.1638], ["Ga", 0.0, 0.8333, 0.1638], ["Ga", 1.0, 0.3333, 0.1638], ["N", 0.0, 0.5, 0.1772], ["N", 0.1667, 0.8333, 0.1772], ["N", 0.0, 0.0, 0.1772], ["N", 0.1667, 0.3333, 0.1772], ["N", 0.3333, 0.6667, 0.1772], ["N", 0.3333, 0.1667, 0.1772], ["N", 0.5, 0.5, 0.1772], ["N", 0.6667, 0.8333, 0.1772], ["N", 0.5, 0.0, 0.1772], ["N", 0.6667, 0.3333, 0.1772], ["N", 0.8333, 0.6667, 0.1772], ["N", 0.8333, 0.1667, 0.1772], ["Ga", 0.0, 0.5, 0.2184], ["Ga", 0.1667, 0.8333, 0.2184], ["Ga", 0.0, 0.0, 0.2184], ["Ga", 0.1667, 0.3333, 0.2184], ["Ga", 0.3333, 0.6667, 0.2184], ["Ga", 0.3333, 0.1667, 0.2184], ["Ga", 0.5, 0.5, 0.2184], ["Ga", 0.6667, 0.8333, 0.2184], ["Ga", 0.5, 0.0, 0.2184], ["Ga", 0.6667, 0.3333, 0.2184], ["Ga", 0.8333, 0.6667, 0.2184], ["Ga", 0.8333, 0.1667, 0.2184], ["N", 0.1667, 0.6667, 0.2318], ["N", 0.3333, 1.0, 0.2318], ["N", 0.1667, 0.1667, 0.2318], ["N", 0.3333, 0.5, 0.2318], ["N", 0.5, 0.8333, 0.2318], ["N", 0.5, 0.3333, 0.2318], ["N", 0.6667, 0.6667, 0.2318], ["N", 0.8333, 1.0, 0.2318], ["N", 0.6667, 0.1667, 0.2318], ["N", 0.8333, 0.5, 0.2318], ["N", 0.0, 0.8333, 0.2318], ["N", 1.0, 0.3333, 0.2318], ["H", 0.3333, 1.0, 0.2533], ["H", 0.1667, 0.1667, 0.2533], ["H", 0.3333, 0.5, 0.2533], ["H", 0.5, 0.8333, 0.2533], ["H", 0.6667, 0.6667, 0.2533], ["H", 0.6667, 0.1667, 0.2533], ["H", 0.8333, 0.5, 0.2533], ["H", 0.0, 0.8333, 0.2533], ["H", 1.0, 0.3333, 0.2533], ["Ga", 0.8038, 0.2982, 0.6508], ["In", 0.8969, 0.3556, 0.8105], ["Ga", 0.3603, 0.1707, 0.8854], ["O", 0.0099, 0.8512, 0.7865], ["O", 0.9906, 0.8262, 0.6755], ["O", 0.8188, 0.9869, 0.6741], ["O", 0.3243, 0.1811, 0.6283], ["O", 0.4929, 0.5883, 0.8004], ["O", 0.4281, 0.919, 0.721], ["O", 0.1918, 0.8633, 0.8335], ["O", 0.5362, 0.0854, 0.8206], ["O", 0.517, 0.5041, 0.6265], ["O", 0.8857, 0.9538, 0.8673], ["Ga", 0.1857, 0.4849, 0.7359], ["Ga", 0.7417, 0.4571, 0.7648], ["Ga", 0.6024, 0.2349, 0.8433], ["In", 0.6241, 0.5101, 0.8161], ["O", 0.3906, 0.3274, 0.9118], ["O", 0.9799, 0.3477, 0.6727], ["O", 0.4915, 0.3045, 0.8588], ["In", 0.1681, 0.9743, 0.6954], ["O", 0.3415, 0.6611, 0.628], ["In", 0.5633, 0.7609, 0.8288], ["In", 0.5453, 0.4861, 0.8857], ["Ga", 0.1287, 0.6065, 0.9299], ["O", 0.4937, 0.4603, 0.9608], ["O", 0.1493, 0.8513, 0.9625], ["O", 0.3457, 0.0025, 0.7713], ["Ga", 0.7377, 0.1895, 0.7473], ["O", 0.2219, 0.1598, 0.7718], ["O", 0.1886, 0.1004, 0.8714], ["O", 0.3515, 0.1462, 0.9627], ["O", 0.3414, 0.1486, 0.7151], ["O", 0.8521, 0.6971, 0.6291], ["Ga", 0.1656, 0.9711, 0.7669], ["Ga", 0.3447, 0.8474, 0.6482], ["In", 0.9646, 0.1664, 0.694], ["O", 0.1506, 0.3159, 0.6268], ["O", 0.8389, 0.8554, 0.9212], ["O", 0.4149, 0.7534, 0.7732], ["O", 0.2501, 0.7872, 0.9161], ["Ga", 0.039, 0.2931, 0.9388], ["O", 0.1867, 0.3342, 0.9625], ["O", 0.6765, 0.8731, 0.9653], ["O", 0.7845, 0.5783, 0.7339], ["O", 0.8069, 0.1561, 0.6295], ["Ga", 0.7756, 0.9587, 0.7743], ["O", 0.9618, 0.671, 0.8606], ["O", 0.682, 0.8377, 0.6308], ["O", 0.7322, 0.7925, 0.7557], ["O", 0.6712, 0.3474, 0.9592], ["Ga", 0.7179, 0.5468, 0.6952], ["In", 0.1747, 0.4916, 0.6511], ["O", 0.9284, 0.1211, 0.7648], ["O", 0.2138, 0.6893, 0.6746], ["O", 0.9198, 0.2163, 0.8323], ["O", 0.0022, 0.9986, 0.6283], ["O", 0.6841, 0.3351, 0.628], ["O", 0.4534, 0.9565, 0.962], ["O", 0.3354, 0.4809, 0.6735], ["O", 0.8461, 0.4933, 0.6805], ["O", 0.8207, 0.3462, 0.7705], ["In", 0.5103, 0.6294, 0.7558], ["O", 0.8635, 0.2478, 0.7193], ["O", 0.0697, 0.5476, 0.7272], ["O", 0.3841, 0.9915, 0.8705], ["O", 0.3458, 0.9867, 0.6743], ["O", 0.9957, 0.4967, 0.6294], ["In", 0.4302, 0.2306, 0.7557], ["In", 0.1562, 0.8335, 0.8788], ["In", 0.6922, 0.8159, 0.8908], ["In", 0.5689, 0.0462, 0.8921], ["O", 0.7521, 0.9141, 0.8116], ["O", 0.4982, 0.8244, 0.6721], ["Ga", 0.8845, 0.7575, 0.7552], ["In", 0.0055, 0.674, 0.6518], ["In", 0.8333, 0.4692, 0.8769], ["O", 0.3626, 0.6205, 0.7242], ["O", 0.1434, 0.3018, 0.7244], ["O", 0.1577, 0.4605, 0.9189], ["Ga", 0.4503, 0.9234, 0.7594], ["O", 0.9772, 0.1364, 0.916], ["O", 0.811, 0.6095, 0.7897], ["O", 0.4438, 0.1211, 0.9164], ["O", 0.9584, 0.5532, 0.9122], ["O", 0.5078, 0.9727, 0.6282], ["O", 0.6567, 0.1467, 0.6747], ["Ga", 0.4956, 0.0969, 0.6997], ["O", 0.1847, 0.4274, 0.7735], ["O", 0.6957, 0.468, 0.9085], ["Ga", 0.4907, 0.2989, 0.9425], ["In", 0.3418, 0.3426, 0.7026], ["O", 0.7552, 0.4119, 0.8328], ["Ga", 0.3633, 0.7548, 0.7008], ["Ga", 0.6658, 0.9941, 0.6531], ["O", 0.979, 0.9813, 0.9646], ["Ga", 0.82, 0.0374, 0.8427], ["O", 0.3731, 0.7538, 0.8315], ["Ga", 0.5128, 0.8387, 0.9476], ["Ga", 0.9348, 0.4274, 0.7042], ["Ga", 0.114, 0.2358, 0.7631], ["Ga", 0.8409, 0.0004, 0.9436], ["O", 0.3674, 0.6672, 0.9598], ["O", 0.5475, 0.3837, 0.6866], ["O", 0.6988, 0.6843, 0.6778], ["O", 0.5766, 0.3579, 0.7851], ["O", 0.8712, 0.175, 0.9601], ["Ga", 0.8216, 0.5027, 0.9406], ["O", 0.7086, 0.2374, 0.8747], ["O", 0.0999, 0.9239, 0.9125], ["In", 0.3539, 0.4907, 0.9353], ["O", 0.6471, 0.0157, 0.7633], ["In", 0.2613, 0.607, 0.7999], ["In", 0.5138, 0.3347, 0.6451], ["In", 0.9998, 0.7109, 0.8176], ["Ga", 0.1529, 0.161, 0.6407], ["Ga", 0.9822, 0.8395, 0.9436], ["O", 0.637, 0.9284, 0.8604], ["O", 0.0015, 0.5045, 0.9606], ["O", 0.5078, 0.6329, 0.905], ["Ga", 0.0321, 0.0345, 0.8931], ["O", 0.6256, 0.9362, 0.9176], ["O", 0.0562, 0.8899, 0.7347], ["Ga", 0.8486, 0.8437, 0.6545], ["O", 0.5918, 0.2089, 0.7328], ["O", 0.1848, 0.8181, 0.6278], ["O", 0.6319, 0.6315, 0.8517], ["O", 0.147, 0.1554, 0.6795], ["O", 0.4528, 0.4309, 0.7404], ["In", 0.517, 0.6528, 0.6545], ["Ga", 0.3098, 0.9712, 0.9415], ["O", 0.8577, 0.6648, 0.9604], ["O", 0.0608, 0.5589, 0.8094], ["Ga", 0.3796, 0.9306, 0.8331]]}, "structure_after_r2scan": {"lattice_angstrom": [[9.567, 5.524, 0.0], [-9.567, 5.524, 0.0], [0.0, 0.0, 47.574]], "sites_fractional": [["Ga", 0.9979, 0.5019, 0.5897], ["Ga", 0.1663, 0.8321, 0.5895], ["Ga", 0.9945, 0.9945, 0.5891], ["Ga", 0.1626, 0.3329, 0.5878], ["Ga", 0.3327, 0.6657, 0.5891], ["Ga", 0.3293, 0.1653, 0.5889], ["Ga", 0.4993, 0.5015, 0.5884], ["Ga", 0.6653, 0.8331, 0.5908], ["Ga", 0.5001, 0.9978, 0.59], ["Ga", 0.6694, 0.333, 0.5888], ["Ga", 0.831, 0.6695, 0.5909], ["Ga", 0.8298, 0.1642, 0.5906], ["N", 0.1657, 0.6651, 0.5758], ["N", 0.3337, 0.0006, 0.5768], ["N", 0.1625, 0.1642, 0.5759], ["N", 0.3311, 0.4982, 0.5755], ["N", 0.5, 0.8317, 0.576], ["N", 0.4998, 0.3319, 0.5768], ["N", 0.6663, 0.6689, 0.5761], ["N", 0.8302, 0.9992, 0.5765], ["N", 0.6646, 0.165, 0.576], ["N", 0.8321, 0.503, 0.5765], ["N", 0.0002, 0.8322, 0.576], ["N", 0.9941, 0.3327, 0.5764], ["Ga", 0.1666, 0.6663, 0.5352], ["Ga", 0.3336, 0.9999, 0.5355], ["Ga", 0.1659, 0.166, 0.535], ["Ga", 0.3332, 0.5002, 0.5349], ["Ga", 0.5005, 0.8331, 0.5353], ["Ga", 0.5002, 0.3331, 0.5353], ["Ga", 0.6674, 0.6679, 0.5354], ["Ga", 0.8325, 0.9999, 0.5355], ["Ga", 0.6664, 0.1661, 0.5353], ["Ga", 0.8336, 0.5012, 0.5354], ["Ga", 0.0001, 0.833, 0.5353], ["Ga", 0.9984, 0.3332, 0.5353], ["N", 0.0, 0.5, 0.5217], ["N", 0.1667, 0.8333, 0.5217], ["N", 0.0, 0.0, 0.5217], ["N", 0.1667, 0.3333, 0.5217], ["N", 0.3333, 0.6667, 0.5217], ["N", 0.3333, 0.1667, 0.5217], ["N", 0.5, 0.5, 0.5217], ["N", 0.6667, 0.8333, 0.5217], ["N", 0.5, 0.0, 0.5217], ["N", 0.6667, 0.3333, 0.5217], ["N", 0.8333, 0.6667, 0.5217], ["N", 0.8333, 0.1667, 0.5217], ["Ga", 0.0, 0.5, 0.4806], ["Ga", 0.1667, 0.8333, 0.4806], ["Ga", 0.0, 0.0, 0.4806], ["Ga", 0.1667, 0.3333, 0.4806], ["Ga", 0.3333, 0.6667, 0.4806], ["Ga", 0.3333, 0.1667, 0.4806], ["Ga", 0.5, 0.5, 0.4806], ["Ga", 0.6667, 0.8333, 0.4806], ["Ga", 0.5, 0.0, 0.4806], ["Ga", 0.6667, 0.3333, 0.4806], ["Ga", 0.8333, 0.6667, 0.4806], ["Ga", 0.8333, 0.1667, 0.4806], ["N", 0.1667, 0.6667, 0.4671], ["N", 0.3333, 1.0, 0.4671], ["N", 0.1667, 0.1667, 0.4671], ["N", 0.3333, 0.5, 0.4671], ["N", 0.5, 0.8333, 0.4671], ["N", 0.5, 0.3333, 0.4671], ["N", 0.6667, 0.6667, 0.4671], ["N", 0.8333, 1.0, 0.4671], ["N", 0.6667, 0.1667, 0.4671], ["N", 0.8333, 0.5, 0.4671], ["N", 0.0, 0.8333, 0.4671], ["N", 1.0, 0.3333, 0.4671], ["Ga", 0.1667, 0.6667, 0.426], ["Ga", 0.3333, 1.0, 0.426], ["Ga", 0.1667, 0.1667, 0.426], ["Ga", 0.3333, 0.5, 0.426], ["Ga", 0.5, 0.8333, 0.426], ["Ga", 0.5, 0.3333, 0.426], ["Ga", 0.6667, 0.6667, 0.426], ["Ga", 0.8333, 1.0, 0.426], ["Ga", 0.6667, 0.1667, 0.426], ["Ga", 0.8333, 0.5, 0.426], ["Ga", 0.0, 0.8333, 0.426], ["Ga", 1.0, 0.3333, 0.426], ["N", 0.0, 0.5, 0.4125], ["N", 0.1667, 0.8333, 0.4125], ["N", 0.0, 0.0, 0.4125], ["N", 0.1667, 0.3333, 0.4125], ["N", 0.3333, 0.6667, 0.4125], ["N", 0.3333, 0.1667, 0.4125], ["N", 0.5, 0.5, 0.4125], ["N", 0.6667, 0.8333, 0.4125], ["N", 0.5, 0.0, 0.4125], ["N", 0.6667, 0.3333, 0.4125], ["N", 0.8333, 0.6667, 0.4125], ["N", 0.8333, 0.1667, 0.4125], ["Ga", 0.0, 0.5, 0.3714], ["Ga", 0.1667, 0.8333, 0.3714], ["Ga", 0.0, 0.0, 0.3714], ["Ga", 0.1667, 0.3333, 0.3714], ["Ga", 0.3333, 0.6667, 0.3714], ["Ga", 0.3333, 0.1667, 0.3714], ["Ga", 0.5, 0.5, 0.3714], ["Ga", 0.6667, 0.8333, 0.3714], ["Ga", 0.5, 0.0, 0.3714], ["Ga", 0.6667, 0.3333, 0.3714], ["Ga", 0.8333, 0.6667, 0.3714], ["Ga", 0.8333, 0.1667, 0.3714], ["N", 0.1667, 0.6667, 0.3579], ["N", 0.3333, 1.0, 0.3579], ["N", 0.1667, 0.1667, 0.3579], ["N", 0.3333, 0.5, 0.3579], ["N", 0.5, 0.8333, 0.3579], ["N", 0.5, 0.3333, 0.3579], ["N", 0.6667, 0.6667, 0.3579], ["N", 0.8333, 1.0, 0.3579], ["N", 0.6667, 0.1667, 0.3579], ["N", 0.8333, 0.5, 0.3579], ["N", 0.0, 0.8333, 0.3579], ["N", 1.0, 0.3333, 0.3579], ["H", 0.3333, 1.0, 0.3365], ["H", 0.1667, 0.1667, 0.3365], ["H", 0.3333, 0.5, 0.3365], ["H", 0.5, 0.8333, 0.3365], ["H", 0.6667, 0.6667, 0.3365], ["H", 0.6667, 0.1667, 0.3365], ["H", 0.8333, 0.5, 0.3365], ["H", 0.0, 0.8333, 0.3365], ["H", 1.0, 0.3333, 0.3365], ["Ga", 0.0036, 0.5027, 0.9988], ["Ga", 0.1656, 0.8367, 0.9994], ["Ga", 0.0005, 0.9992, 0.002], ["Ga", 0.1691, 0.3323, 0.0011], ["Ga", 0.3359, 0.6655, 1.0], ["Ga", 0.3366, 0.17, 0.0018], ["Ga", 0.502, 0.4979, 0.9992], ["Ga", 0.6701, 0.8377, 0.0029], ["Ga", 0.4963, 0.9977, 0.0013], ["Ga", 0.6675, 0.3333, 0.9999], ["Ga", 0.8363, 0.6663, 0.999], ["Ga", 0.8385, 0.1691, 0.9994], ["N", 0.1701, 0.6703, 0.0121], ["N", 0.3318, 0.0, 0.0143], ["N", 0.1681, 0.1657, 0.0142], ["N", 0.3368, 0.5005, 0.0135], ["N", 0.4987, 0.8323, 0.0145], ["N", 0.5042, 0.3353, 0.0144], ["N", 0.6693, 0.6669, 0.0124], ["N", 0.8368, 0.0047, 0.015], ["N", 0.6678, 0.1654, 0.0121], ["N", 0.8353, 0.4997, 0.0129], ["N", 0.999, 0.8307, 0.014], ["N", 0.0029, 0.3368, 0.0133], ["Ga", 0.1671, 0.6673, 0.0538], ["Ga", 0.3326, 0.9996, 0.0549], ["Ga", 0.1669, 0.1666, 0.0549], ["Ga", 0.3342, 0.5003, 0.0544], ["Ga", 0.4991, 0.8329, 0.055], ["Ga", 0.5009, 0.334, 0.0548], ["Ga", 0.6672, 0.666, 0.0541], ["Ga", 0.8342, 0.0014, 0.0552], ["Ga", 0.6672, 0.1667, 0.054], ["Ga", 0.8338, 0.5002, 0.0541], ["Ga", 0.9997, 0.8325, 0.0547], ["Ga", 0.0002, 0.334, 0.0543], ["N", 0.0, 0.5, 0.068], ["N", 0.1667, 0.8333, 0.068], ["N", 0.0, 0.0, 0.068], ["N", 0.1667, 0.3333, 0.068], ["N", 0.3333, 0.6667, 0.068], ["N", 0.3333, 0.1667, 0.068], ["N", 0.5, 0.5, 0.068], ["N", 0.6667, 0.8333, 0.068], ["N", 0.5, 0.0, 0.068], ["N", 0.6667, 0.3333, 0.068], ["N", 0.8333, 0.6667, 0.068], ["N", 0.8333, 0.1667, 0.068], ["Ga", 0.0, 0.5, 0.1092], ["Ga", 0.1667, 0.8333, 0.1092], ["Ga", 0.0, 0.0, 0.1092], ["Ga", 0.1667, 0.3333, 0.1092], ["Ga", 0.3333, 0.6667, 0.1092], ["Ga", 0.3333, 0.1667, 0.1092], ["Ga", 0.5, 0.5, 0.1092], ["Ga", 0.6667, 0.8333, 0.1092], ["Ga", 0.5, 0.0, 0.1092], ["Ga", 0.6667, 0.3333, 0.1092], ["Ga", 0.8333, 0.6667, 0.1092], ["Ga", 0.8333, 0.1667, 0.1092], ["N", 0.1667, 0.6667, 0.1226], ["N", 0.3333, 1.0, 0.1226], ["N", 0.1667, 0.1667, 0.1226], ["N", 0.3333, 0.5, 0.1226], ["N", 0.5, 0.8333, 0.1226], ["N", 0.5, 0.3333, 0.1226], ["N", 0.6667, 0.6667, 0.1226], ["N", 0.8333, 1.0, 0.1226], ["N", 0.6667, 0.1667, 0.1226], ["N", 0.8333, 0.5, 0.1226], ["N", 0.0, 0.8333, 0.1226], ["N", 1.0, 0.3333, 0.1226], ["Ga", 0.1667, 0.6667, 0.1638], ["Ga", 0.3333, 1.0, 0.1638], ["Ga", 0.1667, 0.1667, 0.1638], ["Ga", 0.3333, 0.5, 0.1638], ["Ga", 0.5, 0.8333, 0.1638], ["Ga", 0.5, 0.3333, 0.1638], ["Ga", 0.6667, 0.6667, 0.1638], ["Ga", 0.8333, 1.0, 0.1638], ["Ga", 0.6667, 0.1667, 0.1638], ["Ga", 0.8333, 0.5, 0.1638], ["Ga", 0.0, 0.8333, 0.1638], ["Ga", 1.0, 0.3333, 0.1638], ["N", 0.0, 0.5, 0.1772], ["N", 0.1667, 0.8333, 0.1772], ["N", 0.0, 0.0, 0.1772], ["N", 0.1667, 0.3333, 0.1772], ["N", 0.3333, 0.6667, 0.1772], ["N", 0.3333, 0.1667, 0.1772], ["N", 0.5, 0.5, 0.1772], ["N", 0.6667, 0.8333, 0.1772], ["N", 0.5, 0.0, 0.1772], ["N", 0.6667, 0.3333, 0.1772], ["N", 0.8333, 0.6667, 0.1772], ["N", 0.8333, 0.1667, 0.1772], ["Ga", 0.0, 0.5, 0.2184], ["Ga", 0.1667, 0.8333, 0.2184], ["Ga", 0.0, 0.0, 0.2184], ["Ga", 0.1667, 0.3333, 0.2184], ["Ga", 0.3333, 0.6667, 0.2184], ["Ga", 0.3333, 0.1667, 0.2184], ["Ga", 0.5, 0.5, 0.2184], ["Ga", 0.6667, 0.8333, 0.2184], ["Ga", 0.5, 0.0, 0.2184], ["Ga", 0.6667, 0.3333, 0.2184], ["Ga", 0.8333, 0.6667, 0.2184], ["Ga", 0.8333, 0.1667, 0.2184], ["N", 0.1667, 0.6667, 0.2318], ["N", 0.3333, 1.0, 0.2318], ["N", 0.1667, 0.1667, 0.2318], ["N", 0.3333, 0.5, 0.2318], ["N", 0.5, 0.8333, 0.2318], ["N", 0.5, 0.3333, 0.2318], ["N", 0.6667, 0.6667, 0.2318], ["N", 0.8333, 1.0, 0.2318], ["N", 0.6667, 0.1667, 0.2318], ["N", 0.8333, 0.5, 0.2318], ["N", 0.0, 0.8333, 0.2318], ["N", 1.0, 0.3333, 0.2318], ["H", 0.3333, 1.0, 0.2533], ["H", 0.1667, 0.1667, 0.2533], ["H", 0.3333, 0.5, 0.2533], ["H", 0.5, 0.8333, 0.2533], ["H", 0.6667, 0.6667, 0.2533], ["H", 0.6667, 0.1667, 0.2533], ["H", 0.8333, 0.5, 0.2533], ["H", 0.0, 0.8333, 0.2533], ["H", 1.0, 0.3333, 0.2533], ["Ga", 0.7907, 0.2905, 0.6503], ["In", 0.8738, 0.3434, 0.8087], ["Ga", 0.3378, 0.1645, 0.8852], ["O", 0.9817, 0.8174, 0.7821], ["O", 0.981, 0.8289, 0.675], ["O", 0.8067, 0.9858, 0.6741], ["O", 0.315, 0.183, 0.6283], ["O", 0.4513, 0.577, 0.8019], ["O", 0.4126, 0.9124, 0.7205], ["O", 0.1472, 0.8456, 0.8334], ["O", 0.4926, 0.0686, 0.8183], ["O", 0.5078, 0.5036, 0.6267], ["O", 0.8618, 0.9467, 0.8666], ["Ga", 0.1644, 0.4822, 0.7363], ["Ga", 0.7122, 0.464, 0.768], ["Ga", 0.5713, 0.2176, 0.8413], ["In", 0.5699, 0.482, 0.8192], ["O", 0.3791, 0.3242, 0.9123], ["O", 0.9628, 0.348, 0.6728], ["O", 0.4733, 0.3074, 0.8563], ["In", 0.1534, 0.9836, 0.6944], ["O", 0.3331, 0.6601, 0.6278], ["In", 0.5331, 0.7541, 0.8294], ["In", 0.5271, 0.4832, 0.8863], ["Ga", 0.1036, 0.5765, 0.926], ["O", 0.4954, 0.4724, 0.9608], ["O", 0.1539, 0.8681, 0.9606], ["O", 0.314, 0.9941, 0.769], ["Ga", 0.7134, 0.1942, 0.7469], ["O", 0.1916, 0.1514, 0.7728], ["O", 0.1753, 0.1321, 0.8713], ["O", 0.365, 0.1719, 0.9638], ["O", 0.3113, 0.1532, 0.7158], ["O", 0.8434, 0.6973, 0.6289], ["Ga", 0.1345, 0.9643, 0.7658], ["Ga", 0.3342, 0.8505, 0.6484], ["In", 0.947, 0.1666, 0.6941], ["O", 0.1427, 0.3193, 0.6264], ["O", 0.8139, 0.8422, 0.9225], ["O", 0.3898, 0.7513, 0.7736], ["O", 0.2132, 0.7432, 0.9094], ["Ga", 0.0319, 0.2778, 0.939], ["O", 0.1807, 0.3282, 0.963], ["O", 0.6665, 0.8777, 0.9658], ["O", 0.7604, 0.5818, 0.7355], ["O", 0.7972, 0.1523, 0.6291], ["Ga", 0.7478, 0.9613, 0.7746], ["O", 0.9206, 0.6422, 0.861], ["O", 0.6728, 0.8369, 0.6305], ["O", 0.707, 0.7972, 0.7551], ["O", 0.6686, 0.347, 0.9606], ["Ga", 0.7015, 0.5483, 0.6956], ["In", 0.1621, 0.4926, 0.6507], ["O", 0.902, 0.13, 0.7684], ["O", 0.2009, 0.6901, 0.6741], ["O", 0.8897, 0.2088, 0.8337], ["O", 0.9929, 0.9996, 0.6279], ["O", 0.6756, 0.3346, 0.6285], ["O", 0.4504, 0.9608, 0.963], ["O", 0.3218, 0.4852, 0.6739], ["O", 0.8328, 0.5009, 0.6817], ["O", 0.7924, 0.3517, 0.7698], ["In", 0.4865, 0.6268, 0.7574], ["O", 0.8437, 0.248, 0.7196], ["O", 0.0536, 0.5492, 0.7265], ["O", 0.3474, 0.988, 0.8692], ["O", 0.3348, 0.9921, 0.6743], ["O", 0.9895, 0.5004, 0.6291], ["In", 0.4023, 0.2234, 0.7554], ["In", 0.1188, 0.7983, 0.8781], ["In", 0.6727, 0.8109, 0.8914], ["In", 0.5267, 0.0197, 0.8906], ["O", 0.7206, 0.9079, 0.8113], ["O", 0.4852, 0.8237, 0.6722], ["Ga", 0.8606, 0.7676, 0.7505], ["In", 0.996, 0.6752, 0.6519], ["In", 0.7946, 0.4369, 0.8765], ["O", 0.3427, 0.6144, 0.7247], ["O", 0.1203, 0.2983, 0.7249], ["O", 0.1458, 0.4387, 0.9181], ["Ga", 0.426, 0.9202, 0.7593], ["O", 0.9594, 0.1234, 0.9159], ["O", 0.7589, 0.5973, 0.7958], ["O", 0.4239, 0.1124, 0.9155], ["O", 0.9239, 0.4995, 0.9107], ["O", 0.498, 0.9719, 0.6282], ["O", 0.6465, 0.1418, 0.6743], ["Ga", 0.4867, 0.0872, 0.6988], ["O", 0.1602, 0.4234, 0.7737], ["O", 0.6668, 0.4503, 0.911], ["Ga", 0.5028, 0.3226, 0.9413], ["In", 0.325, 0.3465, 0.703], ["O", 0.7303, 0.3877, 0.8319], ["Ga", 0.3476, 0.7478, 0.7006], ["Ga", 0.6546, 0.989, 0.6526], ["O", 0.9715, 0.9769, 0.9641], ["Ga", 0.7923, 0.0286, 0.8426], ["O", 0.342, 0.7487, 0.8321], ["Ga", 0.5011, 0.8361, 0.9482], ["Ga", 0.916, 0.4273, 0.7044], ["Ga", 0.0885, 0.2318, 0.7635], ["Ga", 0.8301, 0.9936, 0.9442], ["O", 0.3588, 0.6657, 0.9603], ["O", 0.5314, 0.3876, 0.6869], ["O", 0.6871, 0.687, 0.6777], ["O", 0.542, 0.3457, 0.7858], ["O", 0.8665, 0.1716, 0.9607], ["Ga", 0.818, 0.494, 0.9416], ["O", 0.6633, 0.2129, 0.874], ["O", 0.0705, 0.9104, 0.9078], ["In", 0.3435, 0.4884, 0.9364], ["O", 0.6225, 0.0204, 0.7636], ["In", 0.2366, 0.6008, 0.8005], ["In", 0.5045, 0.3349, 0.6456], ["In", 0.9547, 0.6879, 0.8177], ["Ga", 0.1424, 0.1635, 0.6401], ["Ga", 0.9735, 0.8388, 0.9415], ["O", 0.6104, 0.9189, 0.8606], ["O", 0.9955, 0.5058, 0.9601], ["O", 0.4904, 0.6288, 0.9059], ["Ga", 0.0154, 0.0326, 0.8904], ["O", 0.5981, 0.9255, 0.9168], ["O", 0.0246, 0.9107, 0.7326], ["Ga", 0.838, 0.8435, 0.654], ["O", 0.5636, 0.2008, 0.7311], ["O", 0.176, 0.8203, 0.6278], ["O", 0.6009, 0.6251, 0.8523], ["O", 0.1311, 0.1619, 0.6785], ["O", 0.4348, 0.4308, 0.7413], ["In", 0.5044, 0.6525, 0.654], ["Ga", 0.3221, 0.0046, 0.9462], ["O", 0.8605, 0.664, 0.9594], ["O", 0.0328, 0.5491, 0.8085], ["Ga", 0.3365, 0.919, 0.8322]]}, "definitions": "The barrier for holes is the channel's valence edge less the insulator's, and that for electrons is the insulator's conduction edge less the channel's. By our own rule, the glass's valence edge passes over one filled level for every 20 anions, which in oxides usually puts it 0.2 to 0.7 eV under the highest, and with nitrogen can put it further. Its conduction edge passes over up to as many empty levels that are spread over fewer than ten atoms.", "run_times": ["r²SCAN and HSE06 on the channel's crystal (4 atoms): 11 s on 16 vCPUs (Intel Xeon).", "melt, quench and vibrations of the glass with PET-MAD, 6 runs (120 atoms): 1,058 to 2,500 s each on 4 vCPUs (AMD EPYC, Intel Xeon).", "r²SCAN relaxation of the glass in the DFT code, 6 runs (120 atoms): 243 to 666 s each on 16 vCPUs (Intel Xeon).", "levels of the glass in the DFT code, once with HSE06 and twice with dielectric-dependent PBE0, 6 runs (120 atoms): 557 to 1,065 s each on 16 vCPUs (Intel Xeon).", "melt and quench of the insulator on the channel with PET-MAD, 10 runs (302 atoms): 634 to 1,747 s each on 16 vCPUs (AMD EPYC, Intel Xeon).", "r²SCAN relaxation of the stack in the DFT code, 10 runs (392 atoms): 333 to 2,398 s each on 16 vCPUs (Intel Xeon)."]}